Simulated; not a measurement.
{"formula": "MnMo2Se4S2", "space_group": "Cc", "property": "electric field gradients and quadrupole couplings", "method": {"name": "r²SCAN+rVV10", "program": "dft", "known_error": "In our tests on 74 crystals, none a known magnet or with a U, 83 quadrupole couplings lay typically 10% from the measured ones, but small ones can be far off, and in four salts with nearly degenerate d orbitals Fe's Mössbauer splittings were mostly 1.6 to 3 times too large."}, "notes": ["The gradients are for atoms at rest. Vzz is the tensor's principal value of largest size. A coupling is the size of eQVzz/h, for the isotope's tabulated quadrupole moment Q (Stone, IAEA, INDC(NDS)-0833, 2021). A site's number counts its element's sites in the structure's order.", "The gradients are those of the magnetic state, whose order, uneven filling of the orbitals or slight distortion can give a site a gradient or an asymmetry that the structure's symmetry forbids. Where it makes a site's atoms differ, the largest is given. An NQR line leaves out the hyperfine field of that order, which would split it.", "The remaining notes are on the crystal's structure and ground state.", "Without a U, the gap in r²SCAN+rVV10 of a compound with moments on an open d shell can be several times too narrow.", "r²SCAN+rVV10 can choose the wrong magnetic order, or give one to a crystal that really has none."], "caution": "The crystal's structure or ground state is in some doubt; see the notes after the results.", "structure": {"cell": {"a": 37.712, "b": 3.29, "c": 5.715, "beta": 92.87}, "sites": [["Mn", "4a", 0, 0.2396, 0], ["Mo", "4a", 0.1623, 0.2501, 0.3881], ["Mo", "4a", 0.3363, 0.2499, 0.7791], ["Se", "4a", 0.1182, 0.2499, 0.7066], ["Se", "4a", 0.2064, 0.2499, 0.7358], ["Se", "4a", 0.2922, 0.25, 0.4314], ["Se", "4a", 0.3804, 0.2501, 0.4606], ["S", "4a", 0.0366, 0.2559, 0.3462], ["S", "4a", 0.4633, 0.2438, 0.822]], "relaxed_in": "r²SCAN+rVV10", "starting_structure": "a calculated one from the Alexandria database"}, "values": {"sites": {"Mn": {"Vzz_1e21_V_per_m2": 2.21, "asymmetry": 0.4, "Vzz_axis": "along a", "isotope": "55Mn", "quadrupole_coupling_size_MHz": 17.6, "highest_NQR_line_MHz": 5.13}, "Mo1": {"Vzz_1e21_V_per_m2": -6.83, "asymmetry": 0.04, "isotope": "95Mo", "quadrupole_coupling_size_MHz": 3.63, "highest_NQR_line_MHz": 1.09}, "Mo2": {"Vzz_1e21_V_per_m2": -6.95, "asymmetry": 0.04, "isotope": "95Mo", "quadrupole_coupling_size_MHz": 3.7, "highest_NQR_line_MHz": 1.11}, "Se1": {"Vzz_1e21_V_per_m2": -9.8, "asymmetry": 0.0}, "Se2": {"Vzz_1e21_V_per_m2": -10.3, "asymmetry": 0.0}, "Se3": {"Vzz_1e21_V_per_m2": -10.3, "asymmetry": 0.0}, "Se4": {"Vzz_1e21_V_per_m2": -10.1, "asymmetry": 0.0}, "S1": {"Vzz_1e21_V_per_m2": 0.45, "asymmetry": 0.66, "isotope": "33S", "quadrupole_coupling_size_MHz": 0.751, "highest_NQR_line_MHz": 0.402}, "S2": {"Vzz_1e21_V_per_m2": 0.44, "asymmetry": 0.5, "isotope": "33S", "quadrupole_coupling_size_MHz": 0.739, "highest_NQR_line_MHz": 0.384}}}, "ground_state": {"method": "r²SCAN+rVV10", "program": "dft", "energy_above_hull_meV_per_atom": 96, "magnetic_order": "antiferromagnetic", "kind_of_order_is_decided_in_this_method": false}, "notes_on_the_results": {"notes": ["By Löwdin's projections, Mn's d orbitals hold 5.53 electrons, and dxy + dx²−y² − (dxz + dyz)/2 − dz² is +0.16, with z along the axis of Vzz. These counts move charge from anions to cations, so they compare only between sites with like neighbours, and to about 0.03 electron. A positive imbalance makes Vzz more positive, but uneven p orbitals, which aren't counted, often outweigh it.", "The remaining notes are on the crystal's structure and ground state.", "The crystal's relaxation began in space group P3m1 with 9 atoms in the primitive cell, and didn't keep that symmetry.", "The magnetic order is undecided, since the states that were compared may fill their orbitals differently."]}, "run_times": {"this_property": ["r²SCAN+rVV10 single point with electric field gradients (36 atoms, 60 k-points, spin-polarised): 4.3 min on 16 vCPUs (AMD EPYC).", "r²SCAN+rVV10 single point (36 atoms, 60 k-points, spin-polarised): 4.6 min on 16 vCPUs (AMD EPYC).", "Together these used 2.4 vCPU-hours."]}}